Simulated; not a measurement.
{"fragment": "Al(CH3)3", "formula": "AlC3H9", "covered_by": "F*, 21 in the cell, or 15.0 a nm²", "face": "Al₃Ti(110)", "about": "Part of a network of reactions for the thermal atomic layer deposition of Al3Ti on itself. The slab was cut from the crystal at rev-vdW-DF2's lattice (a = 3.833, c = 8.610 Å), and is 8.1 Å thick, with its lowest 57% of atoms held and Al outermost. In rev-vdW-DF2 it had the lowest surface energy of 23 endings of 9 low-index faces that aren't polar, each in its smallest cell, at chemical potentials midway between those of the film's equilibria with its two neighbouring solids. In rev-vdW-DF2's tests of this slab with Cl, CO and an adatom, a finer k-mesh than the energies' moved an energy of adsorption by up to 0.03 eV (1.9%), a wider cell (where the site was the same) by 0.007 eV (0.5%), and more held layers by 0.07 eV (4.5%), where the percentages are of those energies' mean size.", "method": "Plane-wave PAW DFT in our DFT code. rev-vdW-DF2 made the structures and vibrations, from starts that learned potentials proposed, and r²SCAN+rVV10, optB88-vdW and RPBE are single points on those structures. optB88-vdW is close kin to rev-vdW-DF2, so their agreement shows little. RPBE has no dispersion, so it binds large fragments too weakly, to the slab and to each other. A star marks what is adsorbed. Energies are electronic, with no zero-point energy unless they say so. PET-MAD ran with D3 dispersion. The slab is Al66Ti18, with its lowest 48 atoms held, in a cell of 1.40 nm² by 27.5 Å, with a dipole correction. Its k-mesh is 2×2 shifted for structures and 3×3 shifted for energies, which are extrapolated from a Gaussian smearing of 0.2 eV. Each energy had a search for lower electronic states. rev-vdW-DF2's also tested for a magnet, and the other methods have spin only where it found one. In a bond or a structure the slab's atoms are marked (s) and the layer's (l), and z is from the slab's highest atom under the layer alone. Atoms count as bonded within 1.22 times the sum of their covalent radii plus 0.1 Å, and hollows of different stacking aren't told apart. Wavenumbers are with the slab held still, so by the reduced mass the stretch of a bond to one of its atoms is too low, by up to about half where that atom is much the lighter. The layer is held still too, so the stretch of a heavy atom's bond to one of its light atoms can be several times too low. The layer's copies are spectators, and whatever the equation names is added to them. Every structure has that same count, which stay whole on the slab but are arranged anew, and its energy is taken against the layer alone, as its own search arranged it, which needn't be the lowest way. What is added can squeeze the spectators into the rest of a small cell, which can cost more than on a wide face at this coverage. Only a metal atom that is added, bare or in a complex, may bond to spectators, and not if one of its ligands is their like. Any other bond to one counts as another species, and so as another step. Whether such a layer would form, or last at a process's temperature, isn't tested here.", "the_layer_alone_in_rev-vdW-DF2": {"copies_by_their_bonds": {"F to 2 Al": 16, "F to 1 Al and 1 Ti": 4, "F to 2 Al and 1 Ti": 1}, "it_rebuilds_the_face": "It moves atoms of the slab by up to about 1.3 Å."}, "known_errors": ["Against 9 binding energies of H, O and small molecules on Ru, Rh and Ir, derived from measurements, the mean absolute error was 0.33 eV (29% of the mean size) in rev-vdW-DF2, 0.49 (43%) in r²SCAN+rVV10, 0.33 (29%) in optB88-vdW and 0.29 (25%) in RPBE. In rev-vdW-DF2, all of them were too strong. RPBE's error is mostly that of NH₃ and two alkanes, which it binds too weakly or not at all. In rev-vdW-DF2, 7 differences between them of over 0.2 eV (0.61 on average) were 25% off, and 100% had the right sign. So rev-vdW-DF2 missed our pass mark (0.2 eV and 25%, with differences under 50% off and 85% right in sign). Trends between faces are barely tested. No measured case had a halogen, a precursor or a large ligand, or was on Mo or a compound.", "In all 26 whole reactions that were checked against tabulated enthalpies (of metal halides, carbonyls and RuO₄), all four methods put the way from the gaseous precursor to the film too far uphill, by a mean 1.6 to 1.9 eV a molecule (47% to 57% of the mean size). Their spread doesn't show this error, and how it's shared among the steps is unknown.", "That check is of clean faces. Among spectators only two values were checked, water's binding among O on Ru and CO's barrier to burning among O on Rh (with 0.44 of a layer, against the measured 0.5), and the mean absolute error was 0.18 eV (20% of the mean size) in rev-vdW-DF2, 0.33 (37%) in r²SCAN+rVV10, 0.18 (21%) in optB88-vdW and 0.27 (30%) in RPBE. These are too few for a pass.", "A lower arrangement may exist. A fragment that is no step's reactant has seldom had such a start.", "Of 161 random states and tops on covered faces, a search twice as long from another seed found one lower by over 0.1 eV for 29 (18%), by 1.12 eV at most, and only a higher one for 25. It found one for 1 of the 2 that had none.", "In 14 random cases with no spin in the narrower cells, VASP's r²SCAN+rVV10 gave the saddles' heights over their two ends within 0.008 eV of this program's on average (1.0% of their mean size), and 0.04 eV at worst."], "search": "The learned potential PET-MAD relaxed 112 starts, and then 96 changes to the lowest. The starts brought the free molecule down onto the layer or into a hole in it, or took its poses from the clean face, so a lower form may lie behind a barrier. Some were set aside, as one of the slab's atoms left its site (23 starts); it broke up (7 starts). Another learned potential relaxed the lowest again. DFT relaxed 5 of the proposed structures.", "reaction": "Al(CH3)3(g) → Al(CH3)3*", "its_energy_eV": {"covered": {"rev-vdW-DF2": -0.74, "r²SCAN+rVV10": -0.92, "optB88-vdW": -0.87, "RPBE": -0.31, "range": "0.61 eV, 86% of their mean size (0.18 eV without RPBE)", "signs": "agree"}, "clean": {"rev-vdW-DF2": -0.94, "r²SCAN+rVV10": -1.12, "optB88-vdW": -0.89, "RPBE": -0.05}}, "rise_from_the_clean_face_eV": {"rev-vdW-DF2": 0.2, "r²SCAN+rVV10": 0.2, "optB88-vdW": 0.02, "RPBE": -0.26, "range": "0.46 eV, 271% of their mean size (0.18 eV without RPBE)", "signs": "differ, but only by RPBE's"}, "in_rev-vdW-DF2": {"bonded": "no bond to the slab; Al to a spectator's F", "bonded_on_the_clean_face": "Al to 2 Al and 1 Ti; C to 1 Al (×2)", "bonds_to_the_slab_Å": "none, and the nearest contact is 3.59 Å", "own_bonds_Å": {"Al1–C2": 1.98, "Al1–C6": 1.99, "Al1–C10": 1.98}, "bader_charge_e": 0.07, "bader_charges_e": {"Al1": 2.33, "C2": -0.68, "C6": -0.67, "C10": -0.68}, "work_function_eV": {"the_layer_alone": 4.83, "with_it": 5.72}, "wavenumbers_cm-1": "22 32 41 95 106 108 125 131 152 168 176 215 502 552 563 571 611 616 658 662 685 1117 1123 1144 1397 1400 1402 1407 1410 1412 2903 2912 2916 2976 2979 2985 2985 2986 2992", "to_the_nearest_spectators_Å": ["Al1–F(l) 2.00", "H8–F(l) 2.91", "H11–F(l) 3.14"], "structure_Å": "Al1 0.00 0.00 3.53; C2 -1.20 1.26 4.48; H3 -1.10 2.29 4.09; H4 -2.26 0.97 4.38; H5 -0.97 1.30 5.55; C6 1.89 0.57 3.28; H7 1.98 1.66 3.10; H8 2.39 0.05 2.44; H9 2.48 0.35 4.18; C10 -0.35 -1.94 3.71; H11 0.33 -2.56 3.10; H12 -0.23 -2.27 4.75; H13 -1.39 -2.20 3.42; F(l) -0.71 0.30 1.68; F(l) 2.87 0.56 -0.39; F(l) 2.36 -4.00 1.19"}, "notes": ["Al(CH3)3* is bound differently on the clean face (Al to 2 Al and 1 Ti; C to 1 Al (×2)), so the two faces' values are of unlike states."], "doubts": ["Some of these results are doubtful; see the notes after them."], "notes_on_the_results": {"doubts": ["Al(CH3)3*, with the layer, moves an atom of the slab by about 1.72 Å, so it doesn't simply lie on the face as that was cut.", "In rev-vdW-DF2 3 of 5 starts of Al(CH3)3* on the clean face didn't stay as they were. The lowest of those became Al(CH3)* + 2 CH3*, 0.27 eV below the given state, which may be short-lived."]}, "run_times": ["a search for a fragment's layers with the learned potential PET-MAD (114 atoms): 4,804 s on 16 vCPUs (AMD EPYC).", "anneals by molecular dynamics, and relaxations with a learned potential, and not DFT (105 atoms): 137 s on one shared H100.", "relaxations with a learned potential, and not DFT, 2 runs (105 to 118 atoms): 1 to 3 s each on one shared H100.", "rev-vdW-DF2 relaxation of a slab in our DFT code, 10 runs (105 to 118 atoms): 86 to 434 s each on 16 vCPUs (AMD EPYC, Intel Xeon).", "rev-vdW-DF2 single point on a slab in our DFT code, with a search for lower electronic states, 4 runs (105 to 118 atoms): 20 to 433 s each on 16 vCPUs (AMD EPYC, Intel Xeon).", "a search for a fragment's poses with the learned potential PET-MAD (97 atoms): 842 s on 16 vCPUs (AMD EPYC).", "a search for a fragment's poses among spectators with the learned potential PET-MAD (118 atoms): 1,246 s on 16 vCPUs (AMD EPYC).", "r²SCAN+rVV10 single point on a slab in our DFT code, with a search for lower electronic states, 2 runs (105 to 118 atoms): 124 to 127 s each on 16 vCPUs (AMD EPYC).", "optB88-vdW single point on a slab in our DFT code, with a search for lower electronic states, 2 runs (105 to 118 atoms): 43 to 52 s each on 16 vCPUs (AMD EPYC).", "RPBE single point on a slab in our DFT code, with a search for lower electronic states, 2 runs (105 to 118 atoms): 46 to 48 s each on 16 vCPUs (AMD EPYC).", "rev-vdW-DF2 force constants of an adsorbate by finite differences in our DFT code, 3 runs (118 atoms): 323 to 1,087 s each on 16 vCPUs (AMD EPYC, Intel Xeon)."]}